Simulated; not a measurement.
{"property": "adsorption energy", "adsorbate": "PH3", "adsorbate_name": "phosphine", "adsorbate_formula": "H3P", "surface": "bare Ag(111)", "series": ["Adsorption of the hydrides of Si, P, S and Cl on bare Ag(111), changing the element", "Adsorption of PH3 on the close-packed faces of bare metals, changing the metal"], "definition": "The energy of the slab with one adsorbate, less those of the relaxed clean slab and the free adsorbate, so that a negative one means binding. It has no zero-point, thermal or spin–orbit term.", "method": "Plane-wave PAW DFT, with a dipole correction and Gaussian smearing of 0.2 eV, extrapolated to none. r²SCAN+rVV10 relaxed the slabs at a cutoff of 570 eV with a shifted 2×2 mesh, and their energies are single points with a shifted 4×4 mesh. rev-vdW-DF2, vdW-DF2 and RPBE each relaxed the lowest structure and its references again, with no search of its own (so a looser form may be lower in it) and with the slab scaled to its own lattice, at 510 eV (570 for vdW-DF2). The free adsorbate is in a box, at Γ with 0.01 eV of smearing. The DFT code's cutoffs are the middle of a smooth edge, and its single points have its search for lower electronic states. The slab's runs have no spin.", "slab": "The slab was cut from the bulk crystal, with 4 atomic layers. The lowest 2 are held at the bulk's places. Its cell has 64 Ag, and one adsorbate on one side, which is 0.87 per nm².", "search": "The learned potential PET-MAD with D3 and another learned potential proposed poses from 208 starts and 48 further moves. DFT took a few steps in 10 trials, and went on to relax 5. The search was for the whole molecule, and didn't look for its reactions, whose products may lie much lower. Starts were put in contact, so a barrier may lie between the gas and a structure here.", "known_errors": "Against 16 measured energies of NH₃ and small organic molecules on Cu, Ag, Au and Pt, r²SCAN+rVV10 failed our check. It missed them by 0.22 eV on average (31% of their mean), always binding too strongly, and changes between like cases by 0.22 eV (42%). The other methods' errors in the energies were 11% in rev-vdW-DF2, 34% in vdW-DF2 and 55% in RPBE (4 cases). None of those adsorbates had P. Against the RPA on its own structures, on Cu, Ru, Mo and TiN, r²SCAN+rVV10 bound molecules more strongly by 0.42 eV on average (44%, in 38 cases), and atoms and radicals by 0.45 eV (12%, in 17). rev-vdW-DF2 did so by 21% and 13%. In 70 random cases, two searches that were at least as thorough as this one differed by over 0.05 eV in five (by up to 1.2 eV, or about 50%), and in a sixth only one of them found a minimum with the molecule whole. So a lower structure is missed in a few per cent or more. In 25 cases, 1.3 to 2 times the area moved the energy by 0.02 eV on average (1%), and 0.19 at most. On ten metallic faces two more held layers moved CO's and O's energies by 0.06 eV on average (2%), and by 0.13 at most.", "adsorption_energy_eV": {"r²SCAN+rVV10": -0.61, "rev-vdW-DF2": -0.51, "vdW-DF2": -0.28, "RPBE": -0.06}, "agreement": "The 4 functionals agree on the sign. They span 0.55 eV, or 90% of r²SCAN+rVV10's value.", "in_r²SCAN+rVV10": {"geometry": {"about": "A bond here is a distance within 0.4 Å of the sum of two covalent radii, or 0.3 Å with H.", "binding": "Its P is bonded to 1 Ag of the surface.", "bonds_to_the_surface": {"adsorbate P (which had bonds to 3 H) to surface Ag": {"ang": [2.49], "bond_index_ICOBI": [0.24]}}, "height_of_its_lowest_P_over_the_outermost_Ag_ang": 2.55, "its_most_changed_bonds_free_and_adsorbed_ang": {"P–H": [[1.419, 1.413], [1.419, 1.413], [1.419, 1.413]]}, "angles_free_and_adsorbed_deg": {"at its bonded P": [[92.8, 92.8, 92.8], [97.1, 97.1, 97.2]]}, "largest_move_in_the_slab_but_for_H_ang": {"Ag": 0.06}, "shortest_distance_to_its_periodic_images_ang": 9.41}, "parts_of_the_energy_eV": {"straining_the_slab": 0.02, "straining_the_adsorbate": 0.03, "joining_the_two_in_those_shapes": -0.66}, "rVV10's_term_within_the_whole_eV": -0.21, "bader_charges_e": {"net_on_the_adsorbate's_atoms": 0.14, "at_its_closest_bonds_before_and_after": {"adsorbate P (which had bonds to 3 H)": [1.52, 1.64], "surface Ag": [-0.03, 0.03]}}, "dipole_of_the_free_adsorbate_debye": 0.64, "work_function_clean_and_covered_eV": [4.51, 3.9], "d_band_centre_of_the_clean_site_from_the_fermi_level_eV": {"Ag": -4.39}, "vibrations": {"about": "Harmonic and unscaled. The slab is fixed but for atoms bonded to the adsorbate (unless 6.5 or more times as heavy as their partner), so some modes are partly the slab's. The zero-point change is with all of it fixed. The adsorbed list has only modes with over 12% of their kinetic energy on the adsorbate. Modes against the surface are rough, and those under 100 cm⁻¹ aren't listed.", "free_per_cm": [2404, 2403, 2392, 1132, 1132, 1000], "adsorbed_per_cm": [2424, 2422, 2406, 1105, 1105, 967, 308, 305, 191], "change_of_zero_point_energy_on_adsorption_eV": 0.05}, "other_relaxed_structures": [{"binding": "No atom of it is within bonding distance of the surface, and it has no ordinary hydrogen bond.", "energy_from_the_same_zero_eV": -0.31}], "structure": {"about": "In Å, from the slab's nearest atom, with z along the outward normal.", "cell_ang": [[11.53, 0.0, 0.0], [-5.765, 9.985, 0.0], [0.0, 0.0, 24.0]], "adsorbate": ["P 0.00 -0.01 2.49", "H -1.04 -0.65 3.20", "H 1.08 -0.60 3.19", "H -0.02 1.21 3.20"], "nearest_atoms_of_the_slab": ["Ag 0.00 0.00 0.00", "Ag -1.46 -2.52 -0.08", "Ag 2.91 0.00 -0.08", "Ag 1.45 -2.52 -0.08", "Ag -1.45 2.52 -0.08", "Ag 1.45 2.52 -0.08", "Ag -2.91 0.00 -0.08", "Ag 4.33 -2.50 -0.06", "Ag -4.33 -2.50 -0.05", "Ag 0.00 5.00 -0.05"]}}, "as_the_other_functionals_relaxed_it": {"rev-vdW-DF2": {"lattice_longer_by_percent": 0.8, "bond_from_its_P_to_Ag_ang": 2.51}, "vdW-DF2": {"lattice_longer_by_percent": 6.2, "bond_from_its_P_to_Ag_ang": 2.77}, "RPBE": {"lattice_longer_by_percent": 3.3, "bond_from_its_P_to_Ag_ang": 2.63}}, "orbital_levels_from_the_vacuum_eV": {"about": "An empty level within 1.2 eV of the vacuum is left out.", "r²SCAN+rVV10": {"free_adsorbate": {"highest_filled": -6.95}}}, "runs_below": "They are those on the slab with its adsorbate, and any that ran out of memory. The references' had like inputs, and are left out with their warnings. The first steps were stopped after six on purpose, which the DFT code can call a failure.", "run_times": ["relaxations with a learned potential, and not DFT (68 atoms): 13 s on one shared H100.", "search for poses with the learned potential PET-MAD-S 1.6.0 and D3 (68 atoms): 626 s on 16 vCPUs (Intel Xeon).", "r²SCAN+rVV10 first steps from several poses in the DFT code, 3 runs (68 atoms): 954 to 1,016 s each on 8 vCPUs (Intel Xeon).", "r²SCAN+rVV10 relaxation, 2 runs (68 atoms): 226 to 330 s each on 8 vCPUs (AMD EPYC, Intel Xeon).", "r²SCAN+rVV10 forces at displaced structures, for vibrations, in the DFT code (68 atoms): 2,514 s on 8 vCPUs (AMD EPYC).", "r²SCAN+rVV10 single point, 4 runs (68 atoms): 260 to 659 s each on 16 vCPUs (AMD EPYC, Intel Xeon).", "rev-vdW-DF2 relaxation (68 atoms): 51 s on 8 vCPUs (AMD EPYC).", "rev-vdW-DF2 single point (68 atoms): 73 s on 16 vCPUs (AMD EPYC).", "vdW-DF2 relaxation (68 atoms): 627 s on 8 vCPUs (Intel Xeon).", "vdW-DF2 single point (68 atoms): 95 s on 16 vCPUs (AMD EPYC).", "RPBE relaxation (68 atoms): 491 s on 8 vCPUs (Intel Xeon).", "RPBE single point (68 atoms): 69 s on 16 vCPUs (AMD EPYC)."]}